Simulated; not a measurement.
{"formula": "MgAl2S4", "space_group": "R-3m", "property": "quasiparticle band gap", "method": {"name": "G₀W₀ from r²SCAN, without phonons or spin–orbit coupling", "program": "dft", "known_error": "In our tests on 44 semiconductors without heavy atoms, none an oxide, G₀W₀ from r²SCAN missed the measured band gap by 0.15 eV on average, and was more often too wide."}, "notes": ["Excitons absorb light below this gap: by some tens of meV in a covalent semiconductor, by up to several tenths of an eV in an oxide, and by 1 to 4 eV where molecular ions or separate groups, such as NO₂⁻ or VO₄³⁻, hold them.", "The DFT code gives the quasiparticle levels, and our own scripts extrapolate them in plane waves and k-points and interpolate them onto a denser mesh of k-points.", "Coordinates of k are in the reciprocal axes of the conventional cell."], "values": {"band_gap_eV": 3.91, "gap_type": "indirect", "valence_top_at": "Γ", "conduction_bottom_at": "zone-boundary point k = (0.5, 0, 0.5)", "least_direct_gap_eV": 4.06, "least_direct_gap_at": "Γ", "numerical_error_eV": 0.07, "quasiparticle_weight_at_valence_top": 0.79, "quasiparticle_weight_at_conduction_bottom": 0.82, "gap_between_the_same_states_in_r²SCAN_eV": 2.49, "gap_between_the_same_states_with_bare_exchange_eV": 9.3}, "measured": ["Measured on MgAl2S4 (Pnma): band gap 4.33 eV (single crystal, 13 K, optical absorption).", "Measured on MgAl2S4 (Pnma): band gap 4.14 eV (single crystal, 300 K, optical energy gap).", "Measured on MgAl2S4 (Pnma): optical gap 4.33 eV (at 13 K, by optical absorption, on a single crystal)."], "structure": {"cell": {"a": 3.685, "c": 36.643}, "sites": [["Mg", "3a", 0, 0, 0], ["Al", "6c", 0, 0, 0.2369], ["S", "6c", 0, 0, 0.1224], ["S", "6c", 0, 0, 0.2957]], "relaxed_in": "r²SCAN+rVV10", "starting_structure": "a calculated one from the Materials Project"}, "ground_state": {"method": "r²SCAN+rVV10", "program": "dft", "energy_above_hull_meV_per_atom": 38, "band_gap_eV": 2.45, "magnetic_order": "none"}, "notes_on_the_results": {"notes": ["G₀W₀ starts from r²SCAN without rVV10, whose gap on this structure is 2.49 eV.", "On 50 k-points, with the screening and the empty bands cut off at 100 eV, G₀W₀'s gap is an unconverged 3.66 eV. Extrapolating the mesh, from 16 and 50 points, changes that by +0.01 eV. Extrapolating the basis, by runs with harder PAW files and cutoffs of up to 260 eV on a coarser mesh, and by a remainder that is fitted to higher cutoffs in small cells, changes it by +0.24 eV. An edge lies between the mesh's points, where the correction is interpolated. The numerical error is about ±0.07 eV, mostly from the basis.", "The remaining notes are on the crystal's structure and ground state.", "The crystal lies 38 meV per atom above another structure of this formula, a measured one (COD 1536643) in space group Pnma."]}, "run_times": {"this_property": ["G₀W₀@r²SCAN quasiparticle energies with their ground state, 4 runs (7 atoms): from 8 s (16 k-points, 346 bands, 100 eV screening cutoff) to 22 s (16 k-points, 719 bands, 165 eV screening cutoff) on 4 vCPUs (AMD EPYC), summing to 60 s.", "G₀W₀@r²SCAN quasiparticle energies with their ground state (7 atoms, 16 k-points, 1,396 bands, 260 eV screening cutoff): 23 s on 16 vCPUs (AMD EPYC).", "r²SCAN+rVV10 single point with band energies (7 atoms, 100 k-points, bands at 8 k-points): 3 s on 4 vCPUs (Intel Xeon 6975P-C).", "Together these used 10 vCPU-minutes."]}}